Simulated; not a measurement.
{"formula": "TaMo", "space_group": "Cmmm", "property": "plasma frequency and Fermi velocity", "method": {"name": "r²SCAN", "program": "The DFT code and BoltzTraP2 26.3.1", "known_error": "In our tests on 28 metals, its plasma frequencies missed the measured ones by 13% in the median and were mostly too high, most of all in the magnets Fe and FeSn, at 1.7 and 2.6 times the measured."}, "notes": ["BoltzTraP2 interpolated the bands from 903 irreducible k-points. The sums over the Fermi surface are at 300 K, without spin–orbit coupling. The plasma frequency is Drude's, unscreened. All electrons are taken to have one mean free path λ, which isn't calculated. Correlations that make electrons heavier are left out."], "structure": {"cell": {"a": 3.221, "b": 4.661, "c": 4.447}, "sites": [["Ta", "2a", 0, 0, 0], ["Mo", "2c", 0.5, 0, 0.5]], "relaxed_in": "r²SCAN", "starting_structure": "a calculated one from the Materials Project"}, "values": {"plasma_frequency_eV": 7.91, "rms_fermi_velocity_1e5_m_per_s": 7.55, "resistivity_times_mean_free_path_1e-16_ohm_m2": 6.43, "lowest_plasma_frequency_eV": 7.58, "highest_plasma_frequency_eV": 8.29, "resistivity_times_mean_free_path_along_best_axis_1e-16_ohm_m2": 5.78, "resistivity_times_mean_free_path_along_worst_axis_1e-16_ohm_m2": 7.09}, "ground_state": {"method": "r²SCAN", "program": "dft", "energy_above_hull_meV_per_atom": 94, "magnetic_order": "none"}, "notes_on_the_results": {"notes": ["The plasma frequency is 8.29 eV along b, 7.85 along a and 7.58 along c, with a root mean square of 7.91. On their own k-mesh, these sums have 0.70 states per eV and atom at the Fermi level.", "The resistivity times λ is 5.78 × 10⁻¹⁶ Ω m² along b, 6.56 along a and 7.09 along c, with a harmonic mean of 6.43.", "The remaining notes are on the crystal's structure and ground state.", "The crystal lies 94 meV per atom above another structure of this formula, one from OQMD in space group Pm-3m."]}, "run_times": {"this_property": ["r²SCAN single point with band energies, 3 runs (2 atoms, 1,372 k-points): from 9 s (bands at 903 k-points) to 10 s (bands at 365 k-points) on 4 vCPUs (AMD EPYC), summing to 28 s.", "BoltzTraP2, band interpolation and Boltzmann transport, 2 runs (2 atoms, 4 bands): 9 s (365 irreducible k-points) and 11 s (903 irreducible k-points) on 4 vCPUs (Intel Xeon).", "Together these used 3.2 vCPU-minutes."]}}